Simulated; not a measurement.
{"formula": "MgMoN2", "space_group": "P6_3/mmc", "property": "point defect", "of": {"defect": "Al on Mg's site"}, "method": {"name": "HSE06 supercell at one k-point, with the atoms held where r²SCAN left them after a search in PBEsol, and corrected for its size", "program": "VASP 6.6.1, with our DFT code for the band gap and the permittivities, and pydefect 0.10.1 for the correction", "known_error": "Twenty donors' levels were 0.13 eV from measured ones on average, but the eight deeper than 0.1 eV were 0.3 off and the worst 1.2."}, "notes": ["Charges from +1 to −1 were calculated, in a supercell of 96 atoms whose images lie 10.1 Å apart. There, at one mean-value k-point, away from Γ, VASP relaxed eight defect structures with PBEsol, and then, with r²SCAN, the best at each charge that the defect held. A relaxation stops, often at its first step in the second functional, once it is predicted to gain under 4 meV more in the first or 8 meV in the second, and that gain is counted. One that runs out of steps may have up to 50 meV left. The size correction (after Kumagai and Oba) uses a static permittivity of 11.0 to 17.3 by axis.", "A DX centre isn't ruled out, since the search has missed that deep state of charge −1 in other such donors. Only the nearest neighbours are listed, so longer bonds may be left out.", "A shallow level's depth isn't the hybrid's own, since the model takes its mass and permittivity from the study in r²SCAN."], "values": {"host_band_gap_eV": 1.24, "stable_charges": [1, 0], "further_charges_may_be_stable": true, "transition_levels": [{"charges": "+1/0", "above_valence_band_eV": 1.2, "below_conduction_band_eV": 0.04, "kind": "shallow donor"}]}, "structure": {"cell": {"a": 2.909, "c": 10.527}, "sites": [["Mg", "2a", 0, 0, 0], ["Mo", "2c", "1/3", "2/3", 0.25], ["N", "4f", "1/3", "2/3", 0.6275]], "relaxed_in": "r²SCAN", "starting_structure": "a measured one from the Crystallography Open Database"}, "ground_state": {"method": "r²SCAN", "program": "our DFT code", "energy_above_hull_meV_per_atom": 0, "magnetic_order": "none"}, "notes_on_the_results": {"notes": ["VASP then ran HSE06 on four of the defect's structures and on the perfect cell, with the atoms held. Those are the states that were stable in r²SCAN or might become so, and the hybrid hasn't tested any other charge. The valence-band top is the perfect cell's highest level, moved by r²SCAN's step from its k-point to the true top, and the gap of 1.2 eV is HSE06's by our DFT code.", "As the Fermi level rises through the gap, the defect's charge goes from +1 to 0. (+1/0) is shallow: no deeper state of its electron was found, and a hydrogen-like model with a calculated band mass of 0.64 free-electron masses binds it by roughly 0.039 eV. No negative state was found to be stable in the gap (though the crossing (+1/−1) lies only 0.24 eV inside the conduction band).", "Counting from the valence-band top, the study from r²SCAN's energies, in the same gap, has (+1/0) shallow, about 0.039 eV from the conduction-band bottom by a hydrogen-like model.", "At a charge of +1, it has 6 N at 2.06 Å, where Mg had 6 N at 2.15 Å.", "The remaining notes are on the crystal's structure and ground state.", "At its size, the gap in r²SCAN is typically 20 to 40% too narrow, by our tests, and can be under half the real one."]}, "run_times": {"this_property": ["Our DFT code, r²SCAN single point (8 atoms, 192 k-points): 4 s on 4 vCPUs (AMD EPYC).", "Our DFT code, HSE06 single point with band energies (8 atoms, 243 k-points, bands at 1 k-point): 13 s on 16 vCPUs (AMD EPYC).", "Our DFT code, HSE06 single point (8 atoms, 243 k-points): 11 s on 16 vCPUs (AMD EPYC).", "Our DFT code, r²SCAN single point with band energies (8 atoms, 300 k-points, bands at 4 k-points): 5 s on 4 vCPUs (AMD EPYC).", "Our DFT code, r²SCAN DFPT Γ-point phonons, permittivity and Born charges with their ground state (8 atoms, 243 k-points, 243-point k-mesh for the density and further k-points of its own for the field's response): 12 s on 16 vCPUs (AMD EPYC).", "pydefect, finite-size charge corrections, 10 runs: 2 to 3 s each on 4 vCPUs, summing to 23 s.", "Its runs, timed or not, include those on the perfect crystal, and the semilocal search for the defect's structures."]}}